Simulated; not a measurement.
{"formula": "YScCu2Ga2", "space_group": "P-3m1", "property": "plasma frequency and Fermi velocity", "method": {"name": "r²SCAN", "program": "The DFT code and BoltzTraP2 26.3.1", "known_error": "In our tests on 28 metals, its plasma frequencies missed the measured ones by 13% in the median and were mostly too high, most of all in the magnets Fe and FeSn, at 1.7 and 2.6 times the measured."}, "notes": ["BoltzTraP2 interpolated the bands from 231 irreducible k-points. The sums over the Fermi surface are at 300 K, without spin–orbit coupling. The plasma frequency is Drude's, unscreened. All electrons are taken to have one mean free path λ, which isn't calculated. Correlations that make electrons heavier are left out."], "values": {"plasma_frequency_eV": 4.07, "rms_fermi_velocity_1e5_m_per_s": 5.72, "resistivity_times_mean_free_path_1e-16_ohm_m2": 18.0, "lowest_plasma_frequency_eV": 3.88, "highest_plasma_frequency_eV": 4.16, "resistivity_times_mean_free_path_along_best_axis_1e-16_ohm_m2": 17.6, "resistivity_times_mean_free_path_along_worst_axis_1e-16_ohm_m2": 18.2}, "structure": {"cell": {"a": 4.259, "c": 6.784}, "sites": [["Y", "1a", 0, 0, 0], ["Sc", "1b", 0, 0, 0.5], ["Cu", "2d", "1/3", "2/3", 0.2935], ["Ga", "2d", "1/3", "2/3", 0.7154]], "relaxed_in": "r²SCAN", "starting_structure": "a calculated one from the Alexandria database"}, "ground_state": {"method": "r²SCAN", "program": "dft", "energy_above_hull_meV_per_atom": 0, "magnetic_order": "none"}, "notes_on_the_results": {"notes": ["The plasma frequency is 4.16 eV in the ab plane and 3.88 along c, with a root mean square of 4.07. On their own k-mesh, these sums have 0.34 states per eV and atom at the Fermi level.", "The resistivity times λ is 18.2 × 10⁻¹⁶ Ω m² in the ab plane and 17.6 along c, with a harmonic mean of 18.0."]}, "run_times": {"this_property": ["r²SCAN single point with band energies, 2 runs (6 atoms, 450 k-points): 13 s (bands at 94 k-points) and 21 s (bands at 231 k-points) on 4 vCPUs (AMD EPYC).", "r²SCAN single point with band energies (6 atoms, 450 k-points, bands at 320 k-points): 9 s on 16 vCPUs (AMD EPYC).", "BoltzTraP2, band interpolation and Boltzmann transport, 2 runs (6 atoms, 6 bands): 5 s (94 irreducible k-points) and 6 s (231 irreducible k-points) on 4 vCPUs (AMD EPYC).", "Together these used 5.4 vCPU-minutes."]}}